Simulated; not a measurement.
{"formula": "C2H9N5O7", "space_group": "P-1", "property": "spin–orbit splittings at the band edges", "method": {"name": "r²SCAN with spin–orbit coupling", "program": "dft", "known_error": "In our tests on 11 semiconductors with no atom heavier than tellurium, r²SCAN's split-off energies were typically 5% under the measured ones (in Carrier and Wei, arXiv:cond-mat/0403409), while its gaps are usually too narrow, and its spin splittings have had only one test against measurement (Sakano et al., arXiv:1205.3005)."}, "notes": ["The bands, and so the gap, were made self-consistent with spin–orbit coupling, with no atom moved.", "The crystal has an inversion, which with time reversal keeps every level twofold, so no band's spins are split.", "Coordinates of k are in the reciprocal axes of the conventional cell.", "The remaining notes are on the crystal's structure and ground state.", "In a crystal of molecules, the gap in r²SCAN+rVV10 was typically 35 to 45% narrower than by G₀W₀ in our tests."], "values": {"r²SCAN_gap_without_the_coupling_eV": 2.05, "r²SCAN_gap_with_the_coupling_eV": 2.05, "valence_top_at": "zone-boundary point k = (0.5, 0, 0)", "conduction_bottom_at": "zone-boundary point k = (0, 0.5, −0.5)", "valence_spin_splitting_meV": 0, "valence_spin_splitting_coefficient_α_eV_Å": 0, "conduction_spin_splitting_meV": 0, "conduction_spin_splitting_coefficient_α_eV_Å": 0}, "structure": {"cell": {"a": 3.586, "b": 8.983, "c": 12.519, "alpha": 109.01, "beta": 96.31, "gamma": 96.78}, "sites": [["C", "2i", 0.0566, 0.313, 0.1879], ["C", "2i", 0.1114, 0.2852, 0.0715], ["H", "2i", 0.0275, 0.8302, 0.989], ["H", "2i", 0.1499, 0.7936, 0.4861], ["H", "2i", 0.1494, 0.3146, 0.4611], ["H", "2i", 0.1833, 0.7726, 0.1857], ["H", "2i", 0.2097, 0.0299, 0.4166], ["H", "2i", 0.2391, 0.3302, 0.5994], ["H", "2i", 0.3166, 0.9662, 0.2132], ["H", "2i", 0.4431, 0.4247, 0.9091], ["H", "2i", 0.4274, 0.1227, 0.7152], ["O", "2i", 0.0488, 0.9067, 0.3306], ["O", "2i", 0.1826, 0.4699, 0.3799], ["O", "2i", 0.3006, 0.3286, 0.9194], ["O", "2i", 0.2713, 0.9395, 0.8729], ["O", "2i", 0.2972, 0.7883, 0.7001], ["O", "2i", 0.3589, 0.133, 0.4952], ["O", "2i", 0.4209, 0.5561, 0.2551], ["N", "2i", 0.1335, 0.2537, 0.5177], ["N", "2i", 0.1773, 0.8091, 0.7922], ["N", "2i", 0.2194, 0.45, 0.2786], ["N", "2i", 0.3026, 0.3859, 0.0371], ["N", "2i", 0.2939, 0.8789, 0.2494]], "relaxed_in": "r²SCAN+rVV10", "starting_structure": "a measured one from the Crystallography Open Database"}, "ground_state": {"method": "r²SCAN+rVV10", "program": "dft", "energy_above_hull_meV_per_atom": 591, "magnetic_order": "none"}, "notes_on_the_results": {"notes": ["Without the coupling, neither edge is a threefold level that lies clear of the other bands, so no split-off energy is given.", "The remaining notes are on the crystal's structure and ground state.", "Its volume ends 5% smaller than in the measured structure from which it began. The calculation leaves out thermal and zero-point expansion."]}, "run_times": {"this_property": ["r²SCAN single point, 2 runs (46 atoms): 6 s (32 k-points) and 14 s (132 k-points) on 16 vCPUs (AMD EPYC).", "r²SCAN single point with band energies, 2 runs (46 atoms, 32 k-points): 9 s (bands at 45 k-points) and 19 s (bands at 132 k-points) on 16 vCPUs (AMD EPYC).", "r²SCAN+SOC single point with band energies (46 atoms, 32 k-points, with a search for the band edges over many further k-points): 22 s on 16 vCPUs (AMD EPYC).", "Together these used 19 vCPU-minutes."]}}